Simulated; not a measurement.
{"film": "CoSi", "face": "CoSi(100)", "precursor": "Co(tmeda)Cl2", "co_reactants": ["SiH4"], "abbreviations": {"tmeda": "tetramethylethylenediamine, C6H16N2"}, "about": "A calculated cycle of thermal atomic layer deposition (ALD), in growth on one face of the film itself, so it says nothing of nucleation on another material. Its values are calculated, and use a measurement only where they say so. The precursor and the process may never have been tried, and volatility wasn't calculated. * marks an adsorbed species, (g) a gas and (s) a solid. Formulas show which atoms are joined, and no multiple bonds.", "caveat": "In rev-vdW-DF2's tests of this slab with Cl, CO and an adatom, a finer k-mesh than the energies' moved an energy of adsorption by up to 0.008 eV (0.5%), a wider cell (where the site was the same) by 0.005 eV (0.3%), and more held layers by 0.01 eV (0.7%), where the percentages are of those energies' mean size. The clean slab has no moment in rev-vdW-DF2, but r²SCAN+rVV10 has a magnetic state that is 20 meV an atom lower, which isn't used.", "series": ["Thermal ALD on CoSi(100) with SiH4, in which the metal's precursor changes", "Thermal ALD on CoSi(100) from Co(tmeda)Cl2, in which the co-reactant changes", "Thermal ALD from Co(tmeda)Cl2 and SiH4, in which the film or its face changes"], "conditions": "Co(tmeda)Cl2 at 10 Pa for 2 s, then SiH4 at 100 Pa for 10 s, each followed by 5 s in vacuum.", "method": {"slab": "The slab was cut from the crystal at rev-vdW-DF2's lattice (a = 4.419 Å), and is 7.5 Å thick, with its lowest 50% of atoms held and Co and Si outermost. In rev-vdW-DF2 it had the lowest surface energy, by only 1 to 3%, of 29 endings of 6 low-index faces that aren't polar, each in its smallest cell, at chemical potentials midway between those of the film's equilibria with its two neighbouring solids.", "dft": "Plane-wave PAW DFT in our DFT code. Each adsorbed fragment and each step was calculated alone on a slab about 11 to 14 Å wide. Learned potentials proposed poses and paths, and rev-vdW-DF2 gave the structures and the adsorbates' harmonic vibrations. r²SCAN+rVV10, optB88-vdW and RPBE are single points on those. optB88-vdW is close kin to rev-vdW-DF2, so their agreement shows little. RPBE has no dispersion, and can leave a molecule unbound on those structures, which acts as a false barrier to its landing, so its kinetics means little for bulky precursors. r²SCAN+rVV10 would make this slab a magnet, so for states with a moment it ran without spin, and rev-vdW-DF2's change with spin was added. ", "network": "The steps were listed by rule: the loss of each ligand, the scissions of small fragments, chosen transfers of H and of ligands, and the ways to volatile products. A step outside that list may be faster. A metal complex or silane that any of our cycles doses is taken only in the pose in which it lands, even where a step makes it on the face. Some have a form that is lower by 0.2 to about 2 eV, so such a step can be far too slow. A larger ligand breaks down only by the one or two routes that a rough search with the learned potential PET-MAD found easiest, and takes H in one order. That choice matters: for one Ru precursor, adding other cycles' carbon fragments cut the growth 7 to 600 times, and the precursor's own deposition thousands of times.", "rates": "Harmonic transition-state theory, on the adsorbates' own modes less a saddle's lowest, with those under 50 cm⁻¹ raised to that, and ideal gases with their full entropy. There's no tunnelling, and equivalent paths count once. Diffusion and a molecule's landing in its adsorbed state are assumed to have no barrier. An atom joins or leaves a solid, with no barrier, as a bare adatom. On a flat face a lone one usually lies well above the solid, so the last ligand may leave more easily at a real step or island. A metal atom can also do so with one of the face's O, as at a kink, and in a further run with one halogen. Either can give etching, which may or may not be real. Where DFT's layers of a compound film's own elements, or of Al or Zn, gather into islands, atoms also pass straight between those and the solids, which can speed etching as well as growth, though a step's values are a lone adatom's. Other atoms first have to leave theirs.", "simulation": "Our own mean-field rate equations, with 15 sites a nm² and nothing fitted to measurements, ran from the clean face for up to 100 cycles. Residues can go on building up for thousands, so even a growth that isn't marked as still changing may later fall, or stop. By-products never return, one with a metal, Si or B but no C or H leaves no faster than its vapour pressure in that functional allows (where it isn't also a reactant, and the calculated solids and 100 Pa of O2 can make it up; RPBE's is often many powers of ten above the others', and can give false etching), and the face keeps its structure. In a cycle, residues stay on top and block the face, and a solid that their chemical potentials favour is only noted. The precursor was also run by itself, on the steps that all its cycles on this face share, and once more with its metal's carbides, nitrides, oxides and phosphides free to grow and one atomic layer of the film within reach. Any carbon of its own can also become graphite, with no barrier, in a third such run, and in no other. In those three its own O, and its N except on a nitride, are crowded as its other fragments are. No other solid has a surface of its own, so the model can miss the growth of an oxide that ends a real window. The cycles ended sooner only where they repeated exactly, or were very slow to integrate. Any others are marked as still changing if their deposit varied by over 5% plus 0.005 atoms a nm² in the last 30, unless they swing. A swing's mean can depend on the time steps. The metal and each calculated compound of the film's two elements can grow, with no barrier to nucleation or to mixing, though a bare metal atom reaches a compound only through its pure solid, and one atomic layer of the earlier film can react in each cycle, or in the whole of a reactant's run by itself. Many windows rest on that depth. Si or B that nothing takes up stays adsorbed, so its dose limits itself by assumption. Bare foreign adatoms that are under 1e-20 a site name no solid, unless the face also holds islands of them, or bare carbon chains.", "crowding": "A fragment's binding weakens as in DFT's layers of it, or of one with the same two or more atoms other than H, and steeply beyond the densest, which a small cell can make too sharp for a large ligand. Any other, and NH3, is raised by the layer's spreading pressure times its van der Waals footprint, and if it's volatile by at most its binding. Any attraction in DFT's layers is left out, unless single atoms gather into islands. A gas with a calculated vapour pressure counts as volatile above 1e-4 Pa, a sharp switch that can itself start or stop the growth. Only this cycle's own layers lend their curves, so another cycle on this face may crowd the same fragment differently. A molecule that may lie on top of the layer takes almost no room, so one that evaporates slowly can pile up past a layer. A metal complex's saddle is raised as its reactants are, and any other by the mean of its two sides. There are no hydrogen bonds between unlike species, so NH3 and H2O are hindered too much. In 5678 of our rev-vdW-DF2 calculations of a fragment or a saddle in a layer of another, made after this rule was chosen, the mean rise was 0.52 eV, and 0.80 eV by this rule, whose mean error was 0.50 eV (77% of the rises' mean size). 40% of those layers were of O, CO, Cl or F, and 75% on pure metals. A full layer can jam, since a step's products need their whole size in it, which can give a false lack of growth. Growth can be very sensitive to those sizes: making one residue 7% smaller cut one cycle's a hundredfold, and giving fragments that differ only in H their own sizes, in place of one, moved some onsets by over 200 K, in several functionals alike. The model also assumes that H crowds only H, that bare metal atoms crowd only each other, that a co-reactant's own O, N, halogen, Si, B, Al or Zn species crowd only each other (but for O beside a halide or oxide precursor), and that all the rest crowd each other. In DFT's layers those groups do crowd each other. The assumption stands in for a real layer's defects and for reactions on top of it, so the groups' amounts can add up to more than a real face holds. One further run has a single group. Where a layer was calculated in two cells, and its lone fragment binds more strongly in the wider one than in the narrower, that gain is left out, as is any smaller repulsion."}, "checks_against_measurements": ["This model missed our pass mark against published processes (70% of each outcome right, and temperatures within 50 K, better than guessing their median and 75% in order). So did an earlier version, whose cases guided its changes. It ran at its own doses, on flat faces, and is fitted to no case, but wasn't built blind to any. Growth counted, self-limited or not, at any temperature that the paper tried, unless one foreign solid stayed favoured. The figures are rev-vdW-DF2's. Its new cases are too few for a pass. Of 6 processes that grew the metal, it grew it in 3, but all of those are just old cases with one more dose. In 6 that grew an oxide or a nitride, it grew no metal, but nothing else either. For 7 precursors, its temperatures of decomposition were a mean 219 K from the published ones (42% of the absolute temperature; +162 K with its sign), or 120 K (23%; +40 K) if their carbon can become graphite, against 85 K for guessing their median. Many of the published ones are only upper bounds, and one is disputed. On the old cases, which are no test of the changes, it grew the metal in 19 of the 24 that did (RPBE in 4, and rev-vdW-DF2 in 2 if every adsorbate crowds every other), and wrongly in 3 of the 11 that didn't. It was off by 78 K (16%; +58 K) in 18 lowest reported temperatures of growth, against 47 K for guessing, and by 267 K (50%; +255 K) in 8 of decomposition, or 126 K (24%; +37 K) with graphite, against 86 K. Temperatures outside 50 to 650 °C count as those ends, and without graphite 9 of the 15 precursors didn't decompose below 650 °C. Most of the processes that grew the metal burn the ligands of Ru, Rh or Ir, and none confirms the model's growth from a chloride, or of a silicide or an aluminide.", "Against the tabulated enthalpies of 26 whole reactions of 12 precursors (halides, carbonyls and RuO₄), for each molecule of precursor, the mean absolute error was 1.57 eV (47% of the mean size) in rev-vdW-DF2, 1.59 (47%) in r²SCAN+rVV10, 1.94 (57%) in optB88-vdW and 1.76 (52%) in RPBE. Every one was too far uphill in every method, so the methods' spread doesn't show this error. VASP repeated three of them in all but RPBE, and was a further 0.05 to 0.36 eV uphill (2% to 13% of the error). In rev-vdW-DF2, 93 differences between them of over 0.3 eV (5.1 on average) were 15% off, and 95% had the right sign. So rev-vdW-DF2 missed our pass mark (0.5 eV and 15%). For 3 that burn two precursors' ligands, the mean absolute error was 5.53 eV (8.9% of the mean size) in rev-vdW-DF2, 4.46 (7.1%) in r²SCAN+rVV10, 5.67 (9.1%) in optB88-vdW and 4.88 (7.8%) in RPBE. So rev-vdW-DF2 missed our pass mark (the same).", "Against 15 barriers of small molecules on Ru, Rh, Ir and NiAl, derived from measurements (three are those of functionals that match molecular beams, one of them RPBE), the mean absolute error was 0.41 eV (46% of the mean size) in rev-vdW-DF2, 0.50 (55%) in r²SCAN+rVV10, 0.35 (39%) in optB88-vdW and 0.16 (18%) in RPBE. On average rev-vdW-DF2 put the 7 from the gas 0.56 eV (77%) too low, the 5 splittings on the surface 0.29 eV (31%) too low and the 3 recombinations 0.28 eV (22%) too high. In rev-vdW-DF2, 29 differences between them of over 0.2 eV (0.87 on average) were 58% off, and 86% had the right sign. So rev-vdW-DF2 missed our pass mark (0.2 eV and 25%, with differences under 50% off and 85% right in sign). RPBE met it. Trends between faces are barely tested. No measured case had a halogen, a precursor or a large ligand, or was on Mo or a silicide.", "Against 9 binding energies of H, O and small molecules on Ru, Rh and Ir, derived from measurements, the mean absolute error was 0.33 eV (29% of the mean size) in rev-vdW-DF2, 0.49 (43%) in r²SCAN+rVV10, 0.33 (29%) in optB88-vdW and 0.29 (25%) in RPBE. In rev-vdW-DF2, all of them were too strong. RPBE's error is mostly that of NH₃ and two alkanes, which it binds too weakly or not at all. In rev-vdW-DF2, 7 differences between them of over 0.2 eV (0.61 on average) were 25% off, and 100% had the right sign. So rev-vdW-DF2 missed our pass mark (0.2 eV and 25%, with differences under 50% off and 85% right in sign). Trends between faces are barely tested. No measured case had a halogen, a precursor or a large ligand, or was on Mo or a compound."], "this_network": {"fragments": 80, "steps": {"with a saddle": 116, "with no saddle on their lowest proposed path": 2, "with an estimated top": 2, "dropped, since a fragment of theirs falls apart by itself": 1}, "layers": 18}, "how_steps_are_given": "Each functional's list is the reaction energy and the barrier (electronic, in eV), and log10 of the rate constant per second at 200, 300 and 400 °C. All are for the bare face, and count from reactants that lie apart, so crowding changes them. A rate is the constant times each reactant's coverage, and a landing's is for one site at its dose's pressure. The bonds and the prefactor are rev-vdW-DF2's, and the prefactor goes with the electronic barrier at 300 °C. The lists of fastest steps rank only scissions, chosen transfers and desorption, and not additions or most other reverse steps, which may be faster.", "cycle": {"simulation": "rev-vdW-DF2's at 275 °C", "outcome": "self-limited growth, off the film's composition, with solid C favoured; a dose converts or removes nearly all of the main solid within reach, so the amounts may depend on that assumed depth", "its last cycle's balance for each Co atom, to two figures, without traces but with side reactions, which an endless supply of gas can make huge": "Co(tmeda)Cl2(g) + 2.9 SiH4(g) → CoSi2(s) + 0.98 tmeda(g) + 0.28 SiHCl3(g) + 0.55 SiCl2(g) + 0.049 HCN(g) + 5.7 H2(g)", "route": "One closed route along that cycle's net flows, for one unit of CoSi2. Others run beside it, so its net reaction needn't be the balance.", "net": {"reaction": "Co(tmeda)Cl2(g) + 3 SiH4(g) → CoSi2(s) + tmeda(g) + SiCl2(g) + 6 H2(g)", "electronic energy, and free energy at 200, 300 and 400 °C with each gas at 1 bar, in eV": {"rev-vdW-DF2": [-1.4, -3.87, -4.31, -4.78], "r²SCAN+rVV10": [-0.06, -2.53, -2.98, -3.44], "optB88-vdW": [-0.83, -3.3, -3.75, -4.21], "RPBE": [-0.84, -3.31, -3.76, -4.22]}, "agreement": "The functionals agree on the sign at 300 °C, where they differ by up to 1.33 eV, or 36% of its mean size.", "by_other_methods": {"about": "Enthalpy at 298 K, partly from measurement. The gases and the solid's free atoms are in each method, in Gaussians, with rev-vdW-DF2's vibrations. The atoms condense by their elements' measured enthalpies of sublimation (CRC Handbook, 2000), and a compound forms from its elements in rev-vdW-DF2. It has no spin–orbit coupling, whose lowering of a heavy atom would put deposition further downhill. No rate or simulation uses it. Against the tabulated enthalpies of 12 reductions of gaseous halides and oxides by H₂, the mean absolute error was 0.46 eV (20% of the mean size) in ωB97M-V, 0.55 (23%) in ωB97M(2) and 0.35 (15%) in CCSD(T). So ωB97M-V missed our pass mark (0.5 eV and 15%). On the 26 reactions by which the slabs' methods were checked, the mean absolute error was 0.72 eV (21% of the mean size) in ωB97M-V, 0.85 (25%) in ωB97M(2) and 0.32 (9.4%) in CCSD(T). On the 3 that burn ligands, the mean absolute error was 1.68 eV (2.7% of the mean size) in ωB97M-V, 1.68 (2.7%) in ωB97M(2) and 0.32 (2.1%) in CCSD(T) (on the 1 that gave a value). No scored case had Rh or Ir. The double hybrid ωB97M(2) can break down on Ni and Co complexes: it gives 4.0 eV for Ni(CO)4 → Ni + 4 CO, over twice CCSD(T)'s 1.9. No scored case had Co.", "enthalpy_at_25_°C_eV": {"ωB97M-V": -0.53, "ωB97M(2)": -0.26}}}, "doses": [{"dose": "Co(tmeda)Cl2", "sum": "Co(tmeda)Cl2(g) + 2 Si* → CoSi(s) + tmeda(g) + SiCl2(g)", "steps": [{"step": "Co(tmeda)Cl2(g) → Co(tmeda)Cl2*", "rev-vdW-DF2": [-3.72, 0.0, 3.7, 3.7, 3.6], "r²SCAN+rVV10": [-3.18, 0.0, 3.7, 3.7, 3.6], "optB88-vdW": [-3.66, 0.0, 3.7, 3.7, 3.6], "RPBE": [-1.14, 0.0, 3.7, 3.7, 3.6]}, {"step": "Co(tmeda)Cl2* → CoCl2* + tmeda*", "note": "Its lowest proposed path only rose, with no saddle, so the barrier is a lower bound for that path.", "rev-vdW-DF2": [-0.19, 0.11, 12.3, 12.5, 12.6], "r²SCAN+rVV10": [-0.17, 0.16, 11.8, 12.0, 12.2], "optB88-vdW": [-0.14, 0.1, 12.5, 12.6, 12.7], "RPBE": [-0.18, 0.0, 13.0, 13.1, 13.1], "log10_prefactor": 13.5}, {"step": "tmeda* → tmeda(g)", "rev-vdW-DF2": [2.02, 2.02, -0.6, 2.9, 5.3], "r²SCAN+rVV10": [2.29, 2.29, -3.5, 0.5, 3.3], "optB88-vdW": [2.11, 2.11, -1.5, 2.1, 4.7], "RPBE": [0.14, 0.14, 13.0, 13.1, 13.1], "log10_prefactor": 20.7}, {"step": "CoCl2* → CoCl* + Cl*", "rev-vdW-DF2": [0.47, 0.65, 6.1, 7.3, 8.1], "r²SCAN+rVV10": [0.59, 0.76, 4.9, 6.3, 7.3], "optB88-vdW": [0.45, 0.64, 6.2, 7.4, 8.2], "RPBE": [0.29, 0.5, 7.6, 8.5, 9.2], "bonds_at_the_saddle": "Co–Cl 3.15 Å", "log10_prefactor": 13.0}, {"step": "CoCl* → Co* + Cl*", "rev-vdW-DF2": [0.78, 0.8, 4.3, 5.8, 6.8], "r²SCAN+rVV10": [0.9, 0.92, 3.1, 4.7, 5.9], "optB88-vdW": [0.78, 0.79, 4.4, 5.8, 6.9], "RPBE": [0.73, 0.74, 4.9, 6.3, 7.2], "bonds_at_the_saddle": "Co–Cl 3.19 Å", "log10_prefactor": 12.8}, {"step": "Co* → Co(s)", "note": "r²SCAN+rVV10's energy is left out, since the adatom's borrowed change with spin wouldn't cancel against the solid's own. That functional's simulation still uses it.", "reaction_energy_eV": {"rev-vdW-DF2": -1.12, "optB88-vdW": -1.08, "RPBE": -0.96}}, {"step": "1/2 Co(s) + Si* → 1/2 CoSi2(s)", "times": "2", "reaction_energy_eV": {"rev-vdW-DF2": -0.59, "r²SCAN+rVV10": -0.55, "optB88-vdW": -0.58, "RPBE": -0.57}}, {"step": "CoSi2(s) → CoSi(s) + Si*", "reaction_energy_eV": {"rev-vdW-DF2": 0.09, "r²SCAN+rVV10": 0.16, "optB88-vdW": 0.17, "RPBE": 0.09}}, {"step": "Cl* + Si* → SiCl*", "rev-vdW-DF2": [-0.03, 0.06, 11.9, 12.1, 12.1], "r²SCAN+rVV10": [0.03, 0.13, 11.2, 11.4, 11.6], "optB88-vdW": [-0.04, 0.05, 12.0, 12.1, 12.2], "RPBE": [0.03, 0.12, 11.3, 11.5, 11.7], "bonds_at_the_saddle": "Si–Cl 3.07 Å", "log10_prefactor": 12.6}, {"step": "SiCl* + Cl* → SiCl2*", "rev-vdW-DF2": [0.06, 0.29, 9.2, 9.8, 10.2], "r²SCAN+rVV10": [-0.01, 0.22, 10.1, 10.5, 10.8], "optB88-vdW": [0.06, 0.28, 9.3, 9.9, 10.2], "RPBE": [0.01, 0.2, 10.2, 10.6, 10.9], "bonds_at_the_saddle": "Cl–Si 3.58 Å", "log10_prefactor": 12.4}, {"step": "SiCl2* → SiCl2(g)", "rev-vdW-DF2": [2.42, 2.42, -7.8, -3.5, -0.5], "r²SCAN+rVV10": [2.89, 2.89, -12.8, -7.6, -4.0], "optB88-vdW": [2.29, 2.29, -6.4, -2.4, 0.5], "RPBE": [1.55, 1.55, 1.5, 4.1, 6.0], "log10_prefactor": 17.8}]}, {"dose": "SiH4", "sum": "CoSi(s) + 3 SiH4(g) → CoSi2(s) + 6 H2(g) + 2 Si*", "steps": [{"step": "SiH4(g) → SiH4*", "times": "3", "rev-vdW-DF2": [-1.07, 0.0, 5.2, 5.1, 5.1], "r²SCAN+rVV10": [-1.32, 0.0, 5.2, 5.1, 5.1], "optB88-vdW": [-0.95, 0.0, 5.2, 5.1, 5.1], "RPBE": [-0.51, 0.0, 5.2, 5.1, 5.1]}, {"step": "SiH4* → SiH3* + H*, with no saddle by assumption", "times": "3", "note": "Many starts of SiH4* fell apart as they relaxed on the learned potential PET-MAD, so the simulation lets it split and rejoin with no saddle, beside any path that has one. DFT didn't test that.", "reaction_energy_eV": {"rev-vdW-DF2": -0.36, "r²SCAN+rVV10": -0.41, "optB88-vdW": -0.27, "RPBE": -0.25}}, {"step": "SiH3* → SiH2* + H*", "times": "3", "rev-vdW-DF2": [0.04, 0.2, 11.6, 11.9, 12.1], "r²SCAN+rVV10": [-0.02, 0.16, 12.1, 12.3, 12.5], "optB88-vdW": [0.09, 0.25, 11.1, 11.5, 11.8], "RPBE": [0.06, 0.18, 11.8, 12.1, 12.3], "bonds_at_the_saddle": "Si–H 2.28 Å", "log10_prefactor": 13.7}, {"step": "SiH2* → SiH* + H*", "times": "3", "rev-vdW-DF2": [0.24, 0.24, 11.4, 11.8, 12.0], "r²SCAN+rVV10": [0.4, 0.4, 9.8, 10.5, 11.0], "optB88-vdW": [0.25, 0.25, 11.4, 11.8, 12.0], "RPBE": [0.24, 0.24, 11.3, 11.7, 11.9], "bonds_at_the_saddle": "Si–H 2.51 Å", "log10_prefactor": 13.9}, {"step": "SiH* → Si* + H*", "times": "3", "rev-vdW-DF2": [-0.04, 0.01, 12.9, 12.9, 13.0], "r²SCAN+rVV10": [-0.05, 0.0, 13.0, 13.1, 13.1], "optB88-vdW": [-0.04, 0.03, 12.7, 12.8, 12.8], "RPBE": [-0.05, 0.02, 12.9, 12.9, 13.0], "bonds_at_the_saddle": "Si–H 2.17 Å", "log10_prefactor": 13.1}, {"step": "CoSi(s) + Si* → CoSi2(s)", "reaction_energy_eV": {"rev-vdW-DF2": -0.09, "r²SCAN+rVV10": -0.16, "optB88-vdW": -0.17, "RPBE": -0.09}}, {"step": "2 H* → H2*", "times": "6", "rev-vdW-DF2": [-0.21, 0.22, 11.6, 12.0, 12.3], "r²SCAN+rVV10": [-0.26, 0.16, 12.2, 12.5, 12.7], "optB88-vdW": [-0.2, 0.26, 11.1, 11.6, 11.9], "RPBE": [-0.21, 0.26, 11.1, 11.6, 11.9], "bonds_at_the_saddle": "H–H 1.97 Å", "log10_prefactor": 13.9}, {"step": "H2* → H2(g)", "times": "6", "rev-vdW-DF2": [0.66, 0.66, 8.5, 9.6, 10.3], "r²SCAN+rVV10": [0.83, 0.83, 6.6, 8.0, 9.0], "optB88-vdW": [0.59, 0.59, 9.2, 10.2, 10.8], "RPBE": [0.44, 0.44, 10.8, 11.5, 11.9], "log10_prefactor": 15.3}]}]}, "competing_reactions": {"fastest_steps_of_each_reactant_and_ligand": {"Co(tmeda)Cl2*": [{"step": "Co(tmeda)Cl2* → CoCl2* + tmeda*", "values": "as above"}, {"step": "Co(tmeda)Cl2* → Co(tmeda)Cl* + Cl*", "rev-vdW-DF2": [0.22, 0.22, 11.0, 11.5, 11.7], "r²SCAN+rVV10": [0.25, 0.25, 10.7, 11.2, 11.4], "optB88-vdW": [0.26, 0.26, 10.6, 11.2, 11.6], "RPBE": [0.07, 0.13, 11.3, 11.6, 11.7], "bonds_at_the_saddle": "Co–Cl 3.27 Å", "log10_prefactor": 13.4}, {"step": "Co(tmeda)Cl2* + Si* → Co(tmeda)Cl* + SiCl*", "rev-vdW-DF2": [0.19, 0.37, 8.8, 9.5, 10.0], "r²SCAN+rVV10": [0.28, 0.43, 8.2, 9.0, 9.6], "optB88-vdW": [0.22, 0.37, 8.8, 9.5, 10.0], "RPBE": [0.1, 0.3, 9.6, 10.2, 10.6], "bonds_at_the_saddle": "Co–Cl 3.67 Å, Cl–Si 2.16 Å", "log10_prefactor": 12.8}, {"step": "Co(tmeda)Cl2* → Co(tmeda)Cl2(g)", "rev-vdW-DF2": [3.72, 3.72, -17.7, -11.0, -6.3], "r²SCAN+rVV10": [3.18, 3.18, -12.0, -6.3, -2.3], "optB88-vdW": [3.66, 3.66, -17.1, -10.5, -5.9], "RPBE": [1.14, 1.14, 9.7, 11.6, 13.0], "log10_prefactor": 21.7}], "SiH4*": [{"step": "SiH4* → SiH3* + H*", "rev-vdW-DF2": [-0.36, 0.09, 12.0, 12.1, 12.2], "r²SCAN+rVV10": [-0.41, 0.17, 11.1, 11.4, 11.6], "optB88-vdW": [-0.27, 0.07, 12.2, 12.3, 12.4], "RPBE": [-0.25, 0.11, 11.7, 11.9, 12.0], "bonds_at_the_saddle": "Si–H 1.93 Å", "log10_prefactor": 12.9}, {"step": "SiH4* + Cl* → SiH3* + HCl*", "rev-vdW-DF2": [0.57, 0.66, 6.0, 7.2, 8.0], "r²SCAN+rVV10": [0.58, 0.71, 5.5, 6.8, 7.7], "optB88-vdW": [0.67, 0.69, 5.8, 7.0, 7.8], "RPBE": [0.63, 0.68, 5.8, 7.0, 7.9], "bonds_at_the_saddle": "Si–H 2.12 Å, H–Cl 1.43 Å", "log10_prefactor": 13.0}, {"step": "SiH4* → SiH4(g)", "rev-vdW-DF2": [1.07, 1.07, 4.8, 6.7, 8.0], "r²SCAN+rVV10": [1.32, 1.32, 2.1, 4.5, 6.1], "optB88-vdW": [0.95, 0.95, 6.0, 7.7, 8.9], "RPBE": [0.51, 0.51, 10.7, 11.6, 12.1], "log10_prefactor": 16.1}], "tmeda*": [{"step": "tmeda* → CH3N(CH2)CH2CH2N(CH3)CH3* + H*", "rev-vdW-DF2": [0.27, 0.78, 5.9, 7.1, 8.0], "r²SCAN+rVV10": [0.24, 0.77, 6.0, 7.2, 8.0], "optB88-vdW": [0.31, 0.88, 4.7, 6.2, 7.2], "RPBE": [0.29, 0.87, 4.9, 6.3, 7.3], "bonds_at_the_saddle": "C–H 1.52 Å", "log10_prefactor": 13.9}, {"step": "tmeda* → tmeda(g)", "values": "as above"}]}, "the_precursor_alone": {"about": "One dose and purge of the precursor on the clean face at 400 °C, in rev-vdW-DF2's simulation.", "gases_given_off_less_taken_up_per_nm2": {"Co(tmeda)Cl2(g)": -18, "tmeda(g)": 17, "SiCl4(g)": 7.3, "H2(g)": 5.3, "HCN(g)": 1.7, "C2H4(g)": 0.33, "C2H2(g)": 0.28}, "left_on_each_nm2": {"CoCl2*": 2.9, "C2*": 1.2, "Cl*": 0.23, "Co*": 0.12, "CN*": 0.069}, "one_of_its_routes": "Co(tmeda)Cl2(g) → CoCl2* + tmeda(g)", "steps": [{"step": "Co(tmeda)Cl2(g) → Co(tmeda)Cl2*", "values": "as above"}, {"step": "Co(tmeda)Cl2* → CoCl2* + tmeda*", "values": "as above"}, {"step": "tmeda* → tmeda(g)", "values": "as above"}]}, "by_thermodynamics": {"about": "Each reactant's most favourable overall reaction by itself or with the film, whatever its rate, among the calculated solids and this network's gases, by rev-vdW-DF2's free energy at 300 °C.", "Co(tmeda)Cl2": {"reaction": "5 CoSi(s) + Co(tmeda)Cl2(g) → 3 Co2Si(s) + 1/2 Si3N4(s) + 2 C(s) + 1/2 SiCl4(g) + 4 CH4(g)", "electronic energy, and free energy at 200, 300 and 400 °C with each gas at 1 bar, in eV": {"rev-vdW-DF2": [-5.23, -7.78, -8.22, -8.65], "r²SCAN+rVV10": [-5.0, -7.55, -7.98, -8.42], "optB88-vdW": [-5.68, -8.23, -8.67, -9.1], "RPBE": [-5.0, -7.55, -7.98, -8.42]}, "agreement": "The functionals agree on the sign at 300 °C, where they differ by up to 0.69 eV, or 8% of its mean size."}, "SiH4": {"reaction": "CoSi(s) + SiH4(g) → CoSi2(s) + 2 H2(g)", "electronic energy, and free energy at 200, 300 and 400 °C with each gas at 1 bar, in eV": {"rev-vdW-DF2": [-0.4, -0.92, -1.02, -1.12], "r²SCAN+rVV10": [-0.43, -0.95, -1.04, -1.14], "optB88-vdW": [-0.32, -0.84, -0.93, -1.04], "RPBE": [-0.15, -0.67, -0.77, -0.87]}, "agreement": "The functionals agree on the sign at 300 °C, where they differ by up to 0.27 eV, or 29% of its mean size."}}, "decomposition_in_the_gas": {"method": "Single points in Gaussian bases in our DFT code, on PBE0-D3(BJ) structures, for the single steps that a search with the learned potential OrbMol-v2 found likeliest. Saddles have transition-state theory's rates, and bonds that break without one a ceiling, from rejoining at every collision. The rates are for 10 Pa of the vapour in 100 Pa of N2, and are forward ones alone, so less is lost where the products rejoin. Surfaces, chains and routes of several steps aren't counted, and can be far faster. Against 5 measured rates of silanes' and aluminium alkyls' eliminations at high pressure, the rates were off by a mean factor of 18.1 in ωB97M-V, 19.8 in PBE0-D3(BJ) and 86.0 in r²SCAN-D4. As free-energy barriers, in ωB97M-V, 8 differences between them of over 0.2 eV (0.68 on average) were 29% off, and 100% had the right sign. So ωB97M-V missed our pass mark (tenfold, with differences under 50% off and 85% right in sign). No transition metal's rate was checked, nor the slowing at low pressure. These rates aren't in the simulation.", "Co(tmeda)Cl2": {"fastest_at_400_°C": "Co(tmeda)Cl2 → CoCl2 + tmeda", "doubts": ["Some of these results are doubtful; see the notes after them."], "log10 of a ceiling on the calculated channels' forward rate per second at 200, 300 and 400 °C": {"ωB97M-V": [-4.8, -0.8, 2.1], "PBE0-D3(BJ)": [-4.5, -0.5, 2.3], "r²SCAN-D4": [-4.4, -0.4, 2.4], "ωB97M(2)": [-6.2, -1.9, 1.1], "CCSD(T)": [-8.2, -3.5, -0.3]}, "notes_on_the_results": {"doubts": ["ωB97M-V's energy of Co(tmeda)Cl2 → CoCl2 + tmeda is 30 kJ/mol below CCSD(T)'s 259 (both electronic), so the main value is unsure."]}}, "SiH4": {"fastest_at_400_°C": "SiH4 → SiH2 + H2", "doubts": ["This molecule is one of the check's. At 837 °C and high pressure, ωB97M-V's rate for single molecules is 7.4 times too slow."], "log10 of the calculated channels' forward rate per second at 200, 300 and 400 °C": {"ωB97M-V": [-13.9, -9.4, -6.3], "PBE0-D3(BJ)": [-14.8, -10.2, -6.9], "r²SCAN-D4": [-15.2, -10.5, -7.2], "ωB97M(2)": [-14.9, -10.2, -7.0], "CCSD(T)": [-14.4, -9.8, -6.7]}}}}, "simulated_growth": {"about": "Simulated every 25 °C. Growth is the metal's atoms a nm² in the last cycle, and counts from 0.15. It's unlimited, as in chemical vapour deposition, if it's over 30 or if a dose of the precursor by itself still deposits over a quarter as much after 200 to 1,900 s of it, on the shared steps, which lack any traps or routes that this cycle's add. That deposit may then still be changing, by tenfold or more. What one reactant deposits otherwise is named at about that share, and etching is a net loss of the metal. Such rates assume an endless supply of gas. Self-limited growth needn't be saturated, since the cycle may clear the residues that stop a reactant by itself. A window is where growth is self-limited, the metal's share of the deposit is within 9 at.% of the film's, the precursor doesn't go on depositing with its residues, and no foreign solid is named. One is named only if it's favoured at the end of every dose (in unlimited growth, of the precursor's), among the elements and the incomplete set of compounds, nearly all binary, that were calculated. The face also has to hold over one atom a nm² of each of its foreign elements, even if only in whole ligands, so a solid may be favoured within a window too. Of several, the one that gains most for each of its atoms is named, though another may be more stable. All four functionals put every checked deposition from a halide, a carbonyl or RuO4 too far uphill, by about half of its enthalpy's mean size, so a lack of growth, or etching, may be false even where they agree.", "doubt": "Any metal from the precursor by itself grows at this compound face's rates, though it would soon cover the face, so such growth may be false. As the precursor lands, a ligand already lets go of much of its hold on the metal, so its binding includes that, and its first barriers aren't those of the whole molecule. Whether a search finds such a form is partly chance, and can make similar precursors' binding differ by over 2 eV. The precursor's carbon has no sink in the model's main runs, so any that stays shuts the face, and limits the growth by assumption. A lack of deposition by the precursor alone, or a window's upper end, is therefore no sign that it's stable. In the other limit, if its carbon can also become graphite with no barrier, which may be too easy, the precursor alone first goes on depositing at 525 °C in rev-vdW-DF2. Only bare C atoms and chains become graphite, so any other fragments can jam the face, and delay that by over 100 K. In rev-vdW-DF2 at 250 to 400 °C a dose converts or removes nearly all of the main solid in the one layer within reach, so with a deeper reach it might go on.", "rev-vdW-DF2": {"outcomes": {"50 to 125 °C": "no growth of CoSi", "150 to 175 °C": "self-limited growth, off the film's composition", "200 to 225 °C": "self-limited growth, off the film's composition, with solid C favoured", "250 to 375 °C": "self-limited growth, off the film's composition, with solid C favoured; a dose converts or removes nearly all of the main solid within reach, so the amounts may depend on that assumed depth", "400 to 650 °C": "unlimited growth, off the film's composition, with solid C favoured; a dose converts or removes nearly all of the main solid within reach, so the amounts may depend on that assumed depth"}, "°C": [100, 150, 200, 250, 300, 350, 400], "Co in a cycle": [0.011, 0.85, 8.6, 15, 23, 39], "Si in a cycle": [0.022, 1.7, 17, 30, 45, 78], "Co from the precursor alone, with no sink for its carbon": [0, 0.019, 0.018, 0.01, 0, 0, 0], "Co from the precursor alone, if its residues can form solids, and its carbon graphite, with no barrier": [0, 0.018, 0.019, 0.012, 0, 0, 0], "C left in broken ligands by its first dose": [0.14, 1.1, 2.1, 2.3, 2.4, 2.5], "at_125_°C_where_the_cycles_give_no_growth": {"left_on_each_nm2": {"Si*": 15, "CoCl2*": 3.6, "Cl*": 0.11}, "most_limiting_step": "CoCl* → Co* + Cl*, in the dose and purge of SiH4. Its barrier on the bare face is 0.80 eV. Made ten times faster both ways, it raises the growth a few cycles later from 0.12 to 0.47, the most of 13 tried that pile up no residue. Over the last 20 of 200 more cycles the mean growth is 0.47 with that haste, and 0.12 without. It makes a bare adatom, which real growth may not need."}}, "r²SCAN+rVV10": {"°C": [100, 150, 200, 250, 300, 350, 400], "Co in a cycle": [0, 0], "Si in a cycle": [0], "Co from the precursor alone, with no sink for its carbon": [0, 0, 0.0057, 0.02, 0.025, 0, 0.0061], "Co from the precursor alone, if its residues can form solids, and its carbon graphite, with no barrier": [0, 0, 0.0057, 0.02, 0.025, 0, 0.0076], "still_changing_in_the_last_cycle": "275 °C", "C left in broken ligands by its first dose": [0.46, 0.54, 1.1, 1.3, 1.8, 2.5, 3.3], "at_175_°C_where_the_cycles_give_no_growth": {"left_on_each_nm2": {"Si*": 15, "CoCl2*": 3.6, "C2*": 0.21}, "most_limiting_step": "CoCl* → Co* + Cl*, in the dose and purge of SiH4. Its barrier on the bare face is 0.92 eV. Made ten times faster both ways, it raises the growth a few cycles later from 0.029 to 0.097, the most of 13 tried that pile up no residue. Over the last 20 of 200 more cycles the mean growth is 0.097 with that haste, and 0.029 without. It makes a bare adatom, which real growth may not need."}}, "optB88-vdW": {"outcomes": {"50 to 100 °C": "no growth of CoSi", "125 to 225 °C": "self-limited growth, off the film's composition", "250 to 350 °C": "self-limited growth, off the film's composition, with solid C favoured; a dose converts or removes nearly all of the main solid within reach, so the amounts may depend on that assumed depth", "375 to 650 °C": "unlimited growth, off the film's composition, with solid C favoured; a dose converts or removes nearly all of the main solid within reach, so the amounts may depend on that assumed depth"}, "°C": [100, 150, 200, 250, 300, 350, 400], "Co in a cycle": [0.037, 2.0, 9.1, 15, 21, 27, 41], "Si in a cycle": [0.073, 3.9, 18, 30, 41, 54, 83], "Co from the precursor alone, with no sink for its carbon": [0, 0, 0.011, 0.011, 0, 0, 0], "Co from the precursor alone, if its residues can form solids, and its carbon graphite, with no barrier": [0, 0, 0.01, 0.0098, 0, 0, 0], "C left in broken ligands by its first dose": [0.0058, 0.12, 1.2, 1.7, 1.9, 1.8, 1.6], "at_100_°C_where_the_cycles_give_no_growth": {"left_on_each_nm2": {"CoCl2*": 3.7}, "most_limiting_step": "CoCl* → Co* + Cl*, in the dose and purge of SiH4. Its barrier on the bare face is 0.79 eV. Made ten times faster both ways, it raises the growth a few cycles later from 0.037 to 0.14, the most of 14 tried that pile up no residue. Over the last 20 of 200 more cycles the mean growth is 0.14 with that haste, and 0.037 without. It makes a bare adatom, which real growth may not need."}}, "RPBE": {"outcomes": {"50 to 125 °C": "self-limited growth, off the film's composition", "150 to 650 °C": "self-limited growth, off the film's composition; a dose converts or removes nearly all of the main solid within reach, so the amounts may depend on that assumed depth"}, "°C": [100, 150, 200, 250, 300, 350, 400], "Co in a cycle": [6.7, 11, 12, 15], "Si in a cycle": [26, 25, 23, 24, 30, 32], "Co from the precursor alone, with no sink for its carbon": [0, 0, 0, 0, 0.01, 0, 0], "Co from the precursor alone, if its residues can form solids, and its carbon graphite, with no barrier": [0, 0, 0, 0, 0.01, 0, 0], "C left in broken ligands by its first dose": [0, 0, 0, 0, 0, 0, 0]}, "rev-vdW-DF2, if every adsorbate crowds every other": {"50 to 175 °C": "no growth of CoSi", "200 °C": "no growth of CoSi, with solid C favoured", "225 to 500 °C": "no growth of CoSi", "525 to 650 °C": "no growth of CoSi; the precursor by itself deposits more if its residues can form Co3C (which is unstable to its elements at 300 °C, and so stands for an impure film)"}, "rev-vdW-DF2, if a metal atom can join or leave the film with one halogen, as at a kink": {"50 °C": "no growth of CoSi", "75 to 125 °C": "self-limited growth, off the film's composition", "150 °C": "self-limited growth, off the film's composition; a dose converts or removes nearly all of the main solid within reach, so the amounts may depend on that assumed depth", "175 to 375 °C": "self-limited growth, off the film's composition, with solid C favoured; a dose converts or removes nearly all of the main solid within reach, so the amounts may depend on that assumed depth", "400 to 650 °C": "unlimited growth, off the film's composition, with solid C favoured; a dose converts or removes nearly all of the main solid within reach, so the amounts may depend on that assumed depth"}}, "one_simulated_cycle": {"about": "Cycle 34 of rev-vdW-DF2's simulation at 275 °C, on each nm². Only the largest amounts are given.", "doses": [{"dose": "Co(tmeda)Cl2", "gases_given_off_less_taken_up": {"Co(tmeda)Cl2(g)": -14, "tmeda(g)": 14, "SiCl2(g)": 3.8, "SiHCl3(g)": 2.1, "H2(g)": 0.61, "C2H2(g)": 0.48, "HCN(g)": 0.29}, "left_after_its_purge": {"SiCl3*": 3.3, "CoCl2*": 2.2, "C2*": 1.2, "Cl*": 0.71, "CHNC*": 0.19, "CN*": 0.19}, "change_in_solids": {"CoSi(s)": 15, "CoSi2(s)": -5.0, "Co2Si(s)": 1.2}}, {"dose": "SiH4", "gases_given_off_less_taken_up": {"H2(g)": 80, "SiH4(g)": -40, "SiCl2(g)": 4.0, "SiHCl3(g)": 1.9, "HCN(g)": 0.4, "C2H4(g)": 0.036, "HCl(g)": 0.03}, "left_after_its_purge": {"Si*": 15, "C2*": 1.3, "Cl*": 1.3}, "change_in_solids": {"CoSi2(s)": 19, "CoSi(s)": -15, "Co2Si(s)": -1.2}}]}, "simulated_window_up_to_400_°C": {"rev-vdW-DF2": "none", "r²SCAN+rVV10": "none", "optB88-vdW": "none", "RPBE": "none", "agreement": "No functional has one.", "rev-vdW-DF2, if every adsorbate crowds every other": "none", "rev-vdW-DF2, if a metal atom can join or leave the film with one halogen, as at a kink": "none", "self-limited growth, without the window's other conditions": {"rev-vdW-DF2": "150 to 375 °C", "r²SCAN+rVV10": "200 to 400 °C", "optB88-vdW": "125 to 350 °C", "RPBE": "50 to 400 °C"}}}